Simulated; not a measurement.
{"material": "amorphous Ga₀.₆Ti₀.₄O₁.₄₆N₀.₁₆ on 4H-SiC", "family": "amorphous insulators on GaN and silicon carbide", "design": {"channel": "4H-SiC", "host": "Ga", "guest": "Ti", "share": 0.4, "nitrogen": 0.1}, "what": "one cell of amorphous Ga₀.₆Ti₀.₄O₁.₄₆N₀.₁₆", "formula": "Ga27Ti18N7O66", "method": "Quenched from the melt with the learned potential PET-MAD, which also gave the vibrations, and relaxed with its cell in r²SCAN (our DFT code). The gap with vibrations is from one snapshot, so its difference from the gap at rest is noisy. A gap is at Γ. It passes over one filled level for every 20 anions, and up to as many empty ones that are spread over fewer than ten atoms. The optical permittivity is from r²SCAN in VASP.", "check_against_measurements": {"summary": "Barriers for holes were compared with 18 photoemission values from three groups, mostly of simple oxides on GaN. A change of insulator within one group's values was 0.63 eV off, against 1.03 eV for predicting no change, but among the metal oxides alone it was hardly better than predicting no change. Barriers for electrons failed the same check (1.6 eV off, no better than no change), and oxynitrides, the interface's own dipole and the other properties are unchecked.", "properties": {"barrier for holes": {"bar": "missed, with an error in a change of 0.63 eV, where 0.5 was allowed and predicting no change gives 1.03", "least_change_taken_as_resolved": "0.65 eV"}}, "failed": {"barrier for electrons": "an error in a change of 1.63 eV, against a bar of 0.50 and 1.60 for predicting no change"}}, "known_limit": "Against 12 measured cases on GaN and SiC, ten of this method's conduction edges were within about 0.8 eV, as often high as low. MgO's was about 3 eV too low, and that of an oxide of Al and Ti 1.5 eV too high. So a change in the barrier for electrons between insulators was no better than predicting none.", "caveats": ["By our own rule, a cell is partly crystallised if its cations' strongest Bragg peak is over half a perfect crystal's. Glassy ones have 0.15 to 0.4 of it, and some lie between.", "The hybrid's gaps of these glasses can miss those of real films by about 2 eV either way. Silica's is 9.9 eV against a measured 8.9 (Afanas'ev and Stesmans, 2000), and MgO's barriers on GaN are 2.3 eV for holes and 0.1 for electrons, against a measured 1.2 and 2.8 (Supardan and colleagues, 2019)."], "quench_ps": 14.7, "partly_crystallised": false, "density_g_cm3": 4.392, "optical_permittivity_zz": 4.233, "gap_ev": {"r2scan": 3.246, "hse06": 4.449, "dielectric_dependent_pbe0": 5.081, "dielectric_dependent_pbe0_with_vibrations": 4.588}, "cations": {"Ga": {"anions_around": 4.333, "median_bond_angstrom": 1.88}, "Ti": {"anions_around": 5.611, "median_bond_angstrom": 1.934}}, "largest_force_left_ev_angstrom": 0.058, "structure_from_learned_potential": {"lattice_angstrom": [[11.425, 0.0, 0.0], [0.0, 11.425, 0.0], [0.0, 0.0, 11.425]], "sites_fractional": [["O", 0.4263, 0.737, 0.5764], ["O", 0.642, 0.6464, 0.168], ["O", 0.4296, 0.2925, 0.4794], ["O", 0.092, 0.5069, 0.1616], ["Ga", 0.3671, 0.1098, 0.7025], ["Ga", 0.41, 0.8656, 0.2269], ["Ga", 0.5036, 0.4066, 0.0516], ["Ga", 0.8466, 0.109, 0.9304], ["O", 0.0555, 0.6081, 0.3643], ["O", 0.881, 0.5969, 0.053], ["O", 0.8784, 0.9832, 0.309], ["Ga", 0.1412, 0.48, 0.0117], ["Ti", 0.7089, 0.7362, 0.2857], ["O", 0.0123, 0.6502, 0.8221], ["Ga", 0.2055, 0.5364, 0.3481], ["Ti", 0.7542, 0.8161, 0.5959], ["Ga", 0.639, 0.5764, 0.7456], ["O", 0.1405, 0.4236, 0.714], ["O", 0.0659, 0.2488, 0.2316], ["Ga", 0.0369, 0.7236, 0.476], ["O", 0.4637, 0.4655, 0.1951], ["Ga", 0.1963, 0.9787, 0.1074], ["O", 0.3471, 0.281, 0.691], ["Ga", 0.7191, 0.2226, 0.3889], ["O", 0.6643, 0.897, 0.2236], ["O", 0.037, 0.0611, 0.5984], ["Ga", 0.7246, 0.2529, 0.1144], ["Ti", 0.466, 0.3847, 0.3559], ["O", 0.6408, 0.8772, 0.9692], ["O", 0.053, 0.006, 0.1732], ["O", 0.2472, 0.014, 0.7519], ["O", 0.9546, 0.0665, 0.8318], ["O", 0.5177, 0.6766, 0.8118], ["Ga", 0.0526, 0.3284, 0.809], ["O", 0.9749, 0.1542, 0.4112], ["O", 0.2815, 0.7249, 0.7715], ["O", 0.4725, 0.2244, 0.2688], ["O", 0.1288, 0.31, 0.5088], ["O", 0.4968, 0.7497, 0.3195], ["Ga", 0.6927, 0.9841, 0.0921], ["Ti", 0.9783, 0.6069, 0.198], ["Ti", 0.3644, 0.5947, 0.8563], ["O", 0.4554, 0.9938, 0.3175], ["Ti", 0.9818, 0.8779, 0.251], ["N", 0.4185, 0.7312, 0.0861], ["O", 0.9465, 0.2857, 0.6991], ["O", 0.398, 0.0538, 0.5586], ["O", 0.2357, 0.3554, 0.9816], ["Ti", 0.4487, 0.6271, 0.2137], ["N", 0.6094, 0.13, 0.0704], ["Ti", 0.2803, 0.2156, 0.9437], ["Ga", 0.681, 0.0752, 0.5959], ["Ti", 0.4777, 0.8481, 0.9849], ["O", 0.3403, 0.5239, 0.717], ["O", 0.2522, 0.8681, 0.213], ["O", 0.2486, 0.5304, 0.5128], ["O", 0.0634, 0.7451, 0.1549], ["O", 0.8135, 0.8198, 0.7639], ["Ti", 0.2867, 0.6598, 0.6185], ["Ga", 0.6082, 0.9577, 0.3623], ["O", 0.6591, 0.8279, 0.444], ["Ti", 0.9404, 0.2732, 0.5434], ["O", 0.0374, 0.8713, 0.4045], ["Ga", 0.9698, 0.7726, 0.7394], ["O", 0.8659, 0.7491, 0.2578], ["O", 0.4225, 0.884, 0.8388], ["O", 0.9138, 0.7481, 0.5806], ["O", 0.2184, 0.868, 0.9889], ["O", 0.5742, 0.1816, 0.6579], ["Ti", 0.558, 0.6665, 0.4683], ["O", 0.7074, 0.0776, 0.843], ["N", 0.8014, 0.213, 0.2485], ["N", 0.6674, 0.4013, 0.0634], ["Ga", 0.2269, 0.7299, 0.1019], ["Ga", 0.1715, 0.2684, 0.3508], ["O", 0.8097, 0.9684, 0.554], ["O", 0.8459, 0.5028, 0.2488], ["Ga", 0.2369, 0.8685, 0.8273], ["O", 0.7874, 0.2006, 0.5374], ["O", 0.4714, 0.541, 0.4065], ["N", 0.7622, 0.5177, 0.832], ["O", 0.0105, 0.4307, 0.926], ["O", 0.2754, 0.3922, 0.3233], ["Ga", 0.499, 0.8085, 0.7065], ["Ga", 0.5732, 0.1545, 0.9042], ["Ti", 0.4493, 0.1392, 0.1378], ["Ga", 0.7473, 0.5311, 0.1212], ["Ga", 0.7251, 0.3795, 0.9023], ["Ga", 0.7709, 0.4733, 0.3898], ["O", 0.8828, 0.4028, 0.4785], ["O", 0.2737, 0.1164, 0.0742], ["O", 0.6411, 0.3675, 0.3764], ["Ti", 0.5133, 0.3194, 0.6937], ["Ga", 0.9066, 0.5618, 0.8925], ["O", 0.5889, 0.3068, 0.8465], ["O", 0.6186, 0.0974, 0.4368], ["Ga", 0.9492, 0.0026, 0.4736], ["O", 0.4186, 0.1352, 0.8568], ["N", 0.6222, 0.917, 0.6724], ["O", 0.2634, 0.138, 0.369], ["O", 0.6504, 0.6842, 0.6205], ["O", 0.4484, 0.9659, 0.0903], ["Ga", 0.699, 0.9172, 0.82], ["Ti", 0.0804, 0.0493, 0.7444], ["O", 0.1487, 0.197, 0.84], ["O", 0.1622, 0.7368, 0.5707], ["O", 0.4303, 0.263, 0.0381], ["Ti", 0.9514, 0.1416, 0.2495], ["O", 0.5764, 0.4546, 0.6542], ["O", 0.8433, 0.021, 0.063], ["Ti", 0.2371, 0.3896, 0.6057], ["Ti", 0.4067, 0.1293, 0.4218], ["O", 0.4478, 0.4905, 0.9322], ["O", 0.8192, 0.2608, 0.9705], ["O", 0.2877, 0.6338, 0.2464], ["O", 0.234, 0.6093, 0.9809], ["O", 0.0797, 0.8836, 0.7685], ["N", 0.6979, 0.6186, 0.4045]]}, "structure_after_r2scan": {"lattice_angstrom": [[11.252, 0.051, -0.052], [0.051, 11.568, 0.055], [-0.052, 0.055, 11.325]], "sites_fractional": [["O", 0.4214, 0.735, 0.5755], ["O", 0.6419, 0.6456, 0.1692], ["O", 0.4229, 0.289, 0.4759], ["O", 0.0939, 0.507, 0.1664], ["Ga", 0.3745, 0.1156, 0.6999], ["Ga", 0.4133, 0.8673, 0.2252], ["Ga", 0.5032, 0.4042, 0.0527], ["Ga", 0.8575, 0.1154, 0.9319], ["O", 0.0551, 0.6079, 0.364], ["O", 0.8786, 0.5979, 0.0546], ["O", 0.8792, 0.975, 0.3071], ["Ga", 0.1428, 0.4805, 0.0151], ["Ti", 0.7104, 0.7345, 0.2889], ["O", 0.0163, 0.6627, 0.8339], ["Ga", 0.2041, 0.5335, 0.3372], ["Ti", 0.7551, 0.814, 0.593], ["Ga", 0.6362, 0.5779, 0.7469], ["O", 0.1335, 0.4257, 0.6999], ["O", 0.0551, 0.2413, 0.2221], ["Ga", 0.0346, 0.7186, 0.4762], ["O", 0.465, 0.4666, 0.1961], ["Ga", 0.1967, 0.9783, 0.0992], ["O", 0.3442, 0.2862, 0.6903], ["Ga", 0.7142, 0.2228, 0.3953], ["O", 0.6637, 0.8959, 0.2227], ["O", 0.0177, 0.0807, 0.6063], ["Ga", 0.7253, 0.2516, 0.1145], ["Ti", 0.4649, 0.3851, 0.3563], ["O", 0.6521, 0.8834, 0.9707], ["O", 0.0559, 0.9992, 0.1746], ["O", 0.2495, 0.0261, 0.7581], ["O", 0.9746, 0.0432, 0.8632], ["O", 0.5202, 0.6808, 0.8165], ["Ga", 0.0524, 0.3374, 0.8066], ["O", 0.9712, 0.1466, 0.4064], ["O", 0.2863, 0.7294, 0.7734], ["O", 0.4776, 0.2227, 0.2677], ["O", 0.1251, 0.301, 0.502], ["O", 0.4949, 0.7466, 0.3174], ["Ga", 0.6981, 0.9892, 0.0959], ["Ti", 0.9752, 0.6083, 0.1985], ["Ti", 0.365, 0.6011, 0.864], ["O", 0.4561, 0.9933, 0.3156], ["Ti", 0.9905, 0.8741, 0.255], ["N", 0.4225, 0.7326, 0.0786], ["O", 0.9409, 0.2793, 0.7078], ["O", 0.3862, 0.0558, 0.5547], ["O", 0.2368, 0.3591, 0.9742], ["Ti", 0.4521, 0.6279, 0.2061], ["N", 0.6102, 0.1309, 0.0664], ["Ti", 0.2805, 0.2179, 0.9399], ["Ga", 0.6752, 0.0715, 0.6005], ["Ti", 0.4866, 0.8503, 0.9821], ["O", 0.3364, 0.528, 0.7258], ["O", 0.2536, 0.8665, 0.2074], ["O", 0.2509, 0.5274, 0.508], ["O", 0.0617, 0.7443, 0.1535], ["O", 0.8201, 0.8206, 0.7614], ["Ti", 0.2844, 0.652, 0.6239], ["Ga", 0.6123, 0.9596, 0.3627], ["O", 0.6578, 0.8261, 0.4419], ["Ti", 0.9391, 0.2588, 0.5496], ["O", 0.0437, 0.8698, 0.4136], ["Ga", 0.9804, 0.7749, 0.7336], ["O", 0.8698, 0.7462, 0.264], ["O", 0.4259, 0.8881, 0.837], ["O", 0.9083, 0.7412, 0.5788], ["O", 0.2114, 0.8679, 0.9823], ["O", 0.5621, 0.1766, 0.6635], ["Ti", 0.5515, 0.6654, 0.4674], ["O", 0.7197, 0.0795, 0.8398], ["N", 0.7924, 0.2079, 0.2545], ["N", 0.6697, 0.4, 0.0639], ["Ga", 0.2255, 0.7328, 0.0979], ["Ga", 0.1638, 0.2652, 0.34], ["O", 0.809, 0.9634, 0.55], ["O", 0.8458, 0.5038, 0.2537], ["Ga", 0.2408, 0.8745, 0.8211], ["O", 0.7813, 0.1942, 0.546], ["O", 0.4714, 0.5374, 0.4116], ["N", 0.7653, 0.5181, 0.8282], ["O", 0.0114, 0.4387, 0.9235], ["O", 0.2702, 0.3887, 0.3183], ["Ga", 0.5013, 0.8067, 0.7043], ["Ga", 0.5807, 0.1543, 0.8992], ["Ti", 0.4497, 0.1389, 0.137], ["Ga", 0.7455, 0.5287, 0.1235], ["Ga", 0.7305, 0.3825, 0.9029], ["Ga", 0.7707, 0.4721, 0.3961], ["O", 0.8806, 0.3878, 0.4797], ["O", 0.2726, 0.1155, 0.0688], ["O", 0.638, 0.3681, 0.3813], ["Ti", 0.5112, 0.3219, 0.6985], ["Ga", 0.9069, 0.5701, 0.8915], ["O", 0.5941, 0.3072, 0.847], ["O", 0.6127, 0.096, 0.4406], ["Ga", 0.9506, 0.0011, 0.4754], ["O", 0.4215, 0.141, 0.8577], ["N", 0.6231, 0.9186, 0.6738], ["O", 0.2616, 0.1376, 0.3528], ["O", 0.6443, 0.6885, 0.6237], ["O", 0.4502, 0.9653, 0.087], ["Ga", 0.7091, 0.9198, 0.8191], ["Ti", 0.0805, 0.0572, 0.7492], ["O", 0.1447, 0.2037, 0.8387], ["O", 0.1446, 0.7174, 0.5918], ["O", 0.427, 0.2653, 0.0419], ["Ti", 0.9418, 0.132, 0.2421], ["O", 0.5723, 0.4556, 0.6566], ["O", 0.8476, 0.0447, 0.0782], ["Ti", 0.2318, 0.3859, 0.5927], ["Ti", 0.4039, 0.1294, 0.4165], ["O", 0.4559, 0.4953, 0.9335], ["O", 0.8257, 0.2638, 0.9705], ["O", 0.2895, 0.6337, 0.2408], ["O", 0.2348, 0.6092, 0.9839], ["O", 0.0883, 0.8903, 0.7449], ["N", 0.6982, 0.6183, 0.4098]]}, "run_times": ["r²SCAN and HSE06 on the channel's crystal in our DFT code (8 atoms): 8 s on 16 vCPUs (Intel Xeon).", "melt, quench and vibrations of the glass with PET-MAD, 6 runs (118 atoms): 2,036 to 2,342 s each on 4 vCPUs (AMD EPYC).", "r²SCAN relaxation of the glass in our DFT code, 6 runs (118 atoms): 258 to 936 s each on 16 vCPUs (Intel Xeon).", "levels of the glass in our DFT code, once with HSE06 and twice with dielectric-dependent PBE0, 6 runs (118 atoms): 484 to 1,253 s each on 16 vCPUs (AMD EPYC, Intel Xeon).", "melt and quench of the insulator on the channel with PET-MAD, 10 runs (284 atoms): 978 to 1,568 s each on 16 vCPUs (AMD EPYC).", "r²SCAN relaxation of the stack in our DFT code, 10 runs (380 atoms): 224 to 611 s each on 16 vCPUs (Intel Xeon)."]}